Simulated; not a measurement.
{"formula": "PbTiO3", "space_group": "P4mm", "property": "the gap and the moments in a hybrid functional", "method": {"name": "a hybrid functional, starting from the crystal as relaxed in r²SCAN", "program": "dft", "settings": {"hybrid": "r2SCANh"}, "run_in": "r²SCANh", "as_run": ["The DFT code calculated the crystal as relaxed in r²SCAN, with no atom moved, in r²SCANh, which has 10% exact exchange at every range, with the rest of exchange and correlation from r²SCAN."], "in_general": "Bands and any moments are made self-consistent in the hybrid from the ground state's magnetic order, with atoms held and without spin–orbit coupling. The less a crystal screens, the more exact exchange it needs. In our tests against 125 nonmagnetic solids' measured gaps, HSE06 was mostly nearer where PBE0 gave under 5 eV, which averaged 0.5 too wide. PBE0 was nearer above. Beyond 6.5 eV both fell short. The DFT code gives the levels and the moments, and our own scripts find the band edges among them.", "caveats": ["Spin–orbit coupling, which is left out, may narrow this gap. In our tests on 186 insulators with lead, pooled over methods from PBE and r²SCAN to hybrids and G₀W₀, it took 0.3 eV off the gap in the median, and up to 1.4."]}, "notes": ["The DFT code calculated the crystal as relaxed in r²SCAN, with no atom moved, in r²SCANh, which has 10% exact exchange at every range, with the rest of exchange and correlation from r²SCAN."], "values": {"band_gap_by_r²SCANh_in_eV": 2.89}, "structure": {"cell": {"a": 3.842, "c": 4.486}, "sites": [["Pb", "1a", 0, 0, 0], ["Ti", "1b", 0.5, 0.5, 0.4515], ["O", "1b", 0.5, 0.5, 0.8397], ["O", "2c", 0.5, 0, 0.3486]], "relaxed_in": "r²SCAN", "starting_structure": "a measured one from the Crystallography Open Database"}, "notes_on_the_results": {"notes": ["Band gap (r²SCANh): 2.89 eV, indirect, from X to Z. The least direct gap is 3.96 eV, at a point near k = (0.05, 0.05, 0.5). Spin–orbit coupling, which is left out, may narrow this gap. In our tests on 186 insulators with lead, pooled over methods from PBE and r²SCAN to hybrids and G₀W₀, it took 0.3 eV off the gap in the median, and up to 1.4. r²SCAN's own gap is 2.15 eV, and its least direct gap is 3.15 eV. Here k is in the reciprocal axes of the conventional cell."]}, "run_times": {"this_calculation": ["r²SCANh single point with band energies (5 atoms, 180 k-points, bands at 2 k-points): 8 s on 16 vCPUs (AMD EPYC)."]}}